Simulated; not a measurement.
{"material": "amorphous B₇₅Si₂₅ at 2.494 g/cm³", "nominal_atomic_percent": {"B": 75.0, "Si": 25.0}, "how_its_cells_were_made": "Learned potentials (NEPs) cooled 6 melts of about 100 atoms (starting temperature 2200 to 2600 K) at 4.8 to 21 K/ps, at the stated density. Of several coolings of each, the amorphous one of lowest energy was annealed by the learned potential PET-MAD. The amorphous ones were 6 from NEP89. VASP, in r²SCAN+rVV10 without spin, then relaxed each glass's atoms at 0 K. Springs hindered gas molecules from forming while it was hot. The density is an input. So fast a quench leaves far more dangling bonds than a real film has, and the composition may really crystallise or unmix.", "cell": "Number 6 of 6. One cell's values scatter about the glass's.", "atoms_in_the_cell": {"B": 76, "Si": 25}, "structure": {"method": "A learned potential's quench, last relaxed in r²SCAN+rVV10 by our DFT code.", "cubic_cell_side_angstrom": 10.048, "positions_angstrom": {"B": [[8.01, 3.74, 2.35], [8.51, 4.17, 0.72], [1.43, 6.9, 8.09], [2.74, 6.96, 0.7], [0.94, 8.43, 8.67], [4.43, 7.16, 1.22], [9.12, 10.03, 6.84], [4.96, 6.56, 4.61], [2.64, 4.58, 9.52], [9.64, 3.38, 1.82], [8.16, 7.73, 8.46], [8.75, 4.75, 5.22], [6.86, 3.57, 0.96], [5.13, 1.43, 6.75], [6.75, 8.05, 2.7], [5.5, 6.26, 0.04], [8.98, 1.84, 9.06], [0.91, 2.96, 6.94], [6.46, 1.91, 0.47], [4.26, 0.69, 4.05], [7.78, 3.01, 9.56], [7.33, 0.47, 1.13], [3.46, 4.08, 0.98], [2.25, 5.33, 1.15], [5.45, 4.5, 0.62], [0.2, 9.27, 5.79], [4.24, 3.71, 9.54], [8.19, 0.68, 2.84], [7.83, 9.03, 7.41], [1.26, 3.5, 5.42], [9.25, 3.17, 4.72], [3.46, 6.03, 2.14], [5.49, 4.84, 8.9], [0.65, 9.6, 7.47], [8.42, 8.88, 5.75], [2.77, 1.2, 4.86], [5.65, 0.85, 5.11], [4.67, 6.29, 8.29], [0.74, 2.0, 1.43], [2.88, 2.96, 5.13], [4.06, 7.31, 9.59], [4.06, 0.43, 5.81], [5.48, 8.11, 3.71], [3.85, 4.78, 8.21], [8.88, 9.72, 1.57], [8.89, 2.33, 3.2], [0.94, 6.54, 6.44], [1.55, 8.23, 6.91], [4.46, 3.66, 4.3], [4.59, 5.26, 3.5], [3.55, 2.26, 3.65], [4.16, 9.24, 3.27], [0.37, 0.27, 1.03], [6.06, 6.31, 3.25], [5.3, 2.11, 3.81], [8.47, 6.14, 7.87], [8.0, 3.43, 6.13], [5.11, 8.54, 1.94], [0.15, 5.7, 7.77], [6.62, 9.0, 1.23], [7.68, 7.36, 6.75], [9.26, 5.92, 6.33], [9.06, 0.23, 9.84], [9.76, 3.08, 0.03], [9.96, 0.79, 2.67], [9.81, 7.03, 8.93], [3.21, 1.74, 6.56], [5.17, 5.71, 1.83], [0.43, 1.46, 9.77], [0.32, 4.4, 4.4], [8.22, 8.1, 1.74], [2.9, 6.26, 8.78], [3.95, 7.96, 4.59], [9.29, 9.15, 8.55], [7.51, 1.14, 9.46], [3.25, 6.4, 3.95]], "Si": [[1.75, 8.86, 0.51], [5.57, 6.92, 6.54], [3.53, 8.71, 6.5], [9.31, 6.85, 2.91], [7.17, 9.64, 4.36], [1.86, 5.51, 5.07], [9.03, 6.24, 0.55], [4.37, 9.2, 8.81], [7.0, 7.55, 10.01], [0.9, 4.03, 8.69], [4.55, 1.69, 9.88], [3.69, 9.98, 1.27], [6.32, 0.27, 8.05], [0.69, 4.97, 2.36], [9.71, 7.46, 5.09], [7.35, 4.36, 8.08], [1.57, 1.29, 7.98], [6.75, 2.11, 2.47], [2.75, 2.36, 1.82], [6.19, 2.81, 5.57], [9.14, 1.95, 7.05], [1.12, 0.1, 4.23], [7.73, 5.29, 3.61], [2.36, 8.29, 3.23], [4.17, 3.53, 6.63]]}}, "density": {"method": "It's an input.", "g_per_cm3": 2.49}, "pressure": {"method": "The static pressure at that density, in r²SCAN+rVV10 by our DFT code.", "known_error": "It was within 1.5 GPa of VASP's in 19 films. It depends on the quench, and isn't a prediction of a deposited film's stress.", "gpa": -2.1}, "thermal_conductivity": {"method": "Calculated by the harmonic theory of Allen and Feldman, in r²SCAN+rVV10 without spin, by our plane-wave PAW DFT code. That relaxed the cell's atoms again at its volume, to 0.003 eV/Å, and found its force constants by perturbation theory, at 500 eV and the k-point (¼, ¼, ¼). They were interpolated to 4×4×4 wavevectors, with the long-ranged forces of the Born charges. A mode's diffusivity sums its couplings to the others by the heat flux, and we gave that sum's delta function a Gaussian's standard deviation of 1.8 meV, which is four spacings of the lower half of the modes. The modes have Bose–Einstein statistics, and the structure is frozen at every temperature. Anharmonicity, the long free paths of sound waves, any electrons' heat and a film's interfaces are left out.", "known_error": "It failed its check, and can read far too low. For 17 films of silicon nitride, silicon and carbon at room temperature, it gave a median 0.7 of the measured value, and 0.4 to 1.0 for eight in ten. It told them apart no better than one constant does. Hydrogenated silicon came out at a third of the measured value, and a bulk diamond-like carbon at under a tenth. Three carbon films read 0.8 to 1.5 at room temperature, and 0.4 to 0.9 at 100 K.", "cautions": ["Some of these results are doubtful; see the notes after them."], "at_300_k_w_per_m_k": 0.967, "along_x_y_and_z_at_300_k_w_per_m_k": [0.939, 0.975, 0.988], "by_temperature_w_per_m_k": {"100 K": 0.402, "150 K": 0.623, "200 K": 0.781, "250 K": 0.89, "300 K": 0.967, "400 K": 1.06, "500 K": 1.12, "600 K": 1.15}, "notes_on_the_results": {"cautions": ["In this cell, halving or doubling the Gaussian changes the value at 100 K by 22%."]}}, "dielectric_response": {"method": "Perturbation theory in r²SCAN+rVV10 by our DFT code, on a shifted 2×2×2 mesh, with the ions' part from the harmonic modes at Γ. One soft mode can dominate that part in a cell.", "known_error": "These weren't checked against measurements, and defect levels in a quenched cell's gap can inflate them. In 16 cells the electronic constant was a median 7% above that of a method in VASP, and the static one 11%.", "electronic_dielectric_constant": 22.9, "static_dielectric_constant": 27.7, "mean_born_charges_e": {"B": -0.44, "Si": 1.33}}, "run_times": ["r²SCAN+rVV10 relaxation, perturbation theory with a field and Allen–Feldman sums in our DFT code (101 atoms): 418 s on 16 vCPUs (AMD EPYC)."]}